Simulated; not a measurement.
{"formula": "Ir", "space_group": "Fm-3m", "property": "the elastic constants, and the bulk, shear and Young's moduli", "method": {"name": "small strains, starting from the crystal as relaxed in MS2", "program": "VASP 6.6.1", "run_in": "MS2", "as_run": ["VASP strained the relaxed crystal, in MS2."], "in_general": "The cell is strained slightly along each independent direction, its atoms are relaxed, and the elastic constants are read from the stresses, in the ground state's own method and magnetic order. The moduli are Hill's means for a dense polycrystal at 0 K. They say how a perfect crystal gives at first, and nothing of when it yields or breaks. Our DFT code, VASP or ABINIT gives the forces and stresses, and our own scripts fit the constants to them. Outside our DFT code they also relax the atoms, and they correct VASP's stress for its cutoff."}, "notes": ["VASP strained the relaxed crystal, in MS2."], "values": {"bulk_modulus_in_GPa": 401, "shear_modulus_in_GPa": 253, "Young's_modulus_in_GPa": 627}, "structure": {"cell": {"a": 3.82}, "sites": [["Ir", "4a", 0, 0, 0]], "relaxed_in": "MS2", "starting_structure": "a measured one from the Crystallography Open Database"}, "notes_on_the_results": {"notes": ["Elastic constants in GPa (atoms relaxed under strains of about 2%): C₁₁ = 669, C₁₂ = 267, C₄₄ = 295.", "A polycrystal, by Hill's mean: bulk modulus 401 GPa, shear modulus 253 GPa, Young's modulus 627 GPa, Poisson's ratio 0.24."]}, "run_times": {"this_calculation": ["The learned potential PET-OMat, finite-difference Hessian to precondition DFT's relaxation, 2 runs (1 atom): 1 s each on 4 vCPUs (AMD EPYC).", "VASP, MS2 relaxation in a fixed cell for the elastic constants, 2 runs (1 atom, 30×30×30 k-mesh, 1 step): 2.6 to 2.8 min each on 16 vCPUs (AMD EPYC).", "Together these used 86 vCPU-minutes."]}}